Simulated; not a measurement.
{"title": "Sc dissolved in Mo", "series": ["Guests in Mo, on the host's site", "Sc in elemental metals, on the host's site"], "method": "Plane-wave PAW DFT in our DFT code, in a neutral periodic cell of the ideal crystal, of fixed size, at 0 K, with no zero-point energy or spin–orbit coupling. The learned potential PET-OMat-S 1.0 proposed starting structures, and gives none of the values. r²SCAN relaxed them with quicker settings: a 2×2×2 k-mesh, a smearing of 0.2 eV, coarser grids, larger cores for a host's late metals, and plane waves that fade out around 390 eV. r²SCAN's energies are single points at those structures, on a 5×5×5 mesh (interpolated from a coarser one) with that cutoff at 450 eV and a search for lower electronic and magnetic states, and are extrapolated from a smearing of 0.1 eV to none. PBEsol, RPBE and optB86b-vdW gave single points on the coarse mesh, with spin only where r²SCAN has moments and with those structures stretched to each one's own lattice, and take r²SCAN's correction for the mesh.", "definitions": "A solution energy is that of putting one guest atom in the crystal, and is positive where that costs energy. The guest comes from hexagonal close-packed Sc. A removed host atom joins the host. A relaxation volume is by how much the defect would swell a free crystal, from the cell's pressure. The strain energy is roughly what that swelling would take off the solution energy, and hasn't been taken off. A route's highest saddle includes the making of any vacancy, and so is its activation energy in equilibrium, along its easiest direction. Routes and sites that aren't listed aren't compared, and may be lower.", "known_errors": "These solution energies haven't been checked against measurements. In metals, solutes' activation energies by vacancies were on average 6% off the measured ones, and their differences 74%. That misses our mark for the differences. In tests, a final mesh 1.6 times as dense moved 9 solution energies by 0.03 eV on average (0.9% of their size, and 0.06 eV at most). Cells of twice the size moved 15 solution energies by 0.05 eV on average (1.4% of their size, and 0.19 eV at most). VASP in our DFT code's place moved 9 solution energies by 0.01 eV on average (0.3% of their size, and 0.03 eV at most).", "host": {"name": "Mo", "structure": "body-centred cubic", "space_group": "Im-3m (229)", "r²SCAN lattice constants, Å": [3.151, 3.151, 3.151], "r²SCAN bulk modulus, GPa": 273, "supercell": "108 sites, at least 13.37 Å from their images"}, "sites": {"on the Mo site": {"solution energy, eV": {"r²SCAN": -0.1, "PBEsol": -0.17, "RPBE": -0.04, "optB86b-vdW": -0.23}, "agreement": "r²SCAN, PBEsol, RPBE and optB86b-vdW put it from -0.23 to -0.04 eV, a spread of 190% of r²SCAN's value.", "in r²SCAN": {"guest's nearest atoms' distances, Å": {"Mo": [2.78, 2.78, 2.78, 2.78, 2.78, 2.78, 2.78, 2.78, 3.15, 3.15, 3.15, 3.15, 3.15, 3.15]}, "guest's Bader charge, e": 1.36, "guest's Bader volume, Å³": 9.6, "guest's moment, μB": 0.0, "relaxation volume, Å³": 2.8, "those distances in the perfect crystal, Å": {"Mo": [2.73, 2.73, 2.73, 2.73, 2.73, 2.73, 2.73, 2.73, 3.15, 3.15, 3.15, 3.15, 3.15, 3.15]}, "guest's distance from the site, Å": 0.0, "largest move of a host atom, Å": 0.05, "strain energy of the fixed cell, eV": 0.0, "atoms around the guest (x y z from it, Å)": "Mo 1.60 1.60 1.60; Mo 1.60 -1.60 1.60; Mo 1.60 1.60 -1.60; Mo -1.61 1.60 1.60; Mo -1.60 -1.60 1.60; Mo 1.60 -1.60 -1.60; Mo -1.61 1.60 -1.60; Mo -1.60 -1.60 -1.61; Mo 0.00 0.00 3.15; Mo 3.15 0.00 0.00; Mo -3.15 0.00 0.00; Mo 0.00 0.00 -3.15; Mo 0.00 3.15 0.00; Mo 0.00 -3.15 0.00"}}}, "compared": {"each route's highest saddle over the guest on its lowest site, eV": {"by vacancies": {"r²SCAN": 4.42, "PBEsol": 4.22, "RPBE": 3.95, "optB86b-vdW": 4.08}}}, "run_times": ["r²SCAN relaxation of the perfect supercell, in our DFT code (108 atoms): 127 s on 16 vCPUs (AMD EPYC).", "r²SCAN single points at the full cutoff, on the fine mesh with a search for lower electronic states, and on the coarse mesh, in our DFT code (108 atoms): 882 s on 16 vCPUs (AMD EPYC).", "single points in PBEsol, RPBE, optB86b-vdW, in our DFT code (108 atoms): 174 s on 8 vCPUs (AMD EPYC).", "relaxations of a reference crystal or molecule in each functional, in our DFT code, 4 runs (1 to 2 atoms): 5 to 20 s each on 8 vCPUs (AMD EPYC).", "a search for single sites' forms with the learned potential PET-OMat-S 1.0, which only proposes structures (108 atoms): 52 s on 4 vCPUs (Intel Xeon).", "r²SCAN relaxations of one site, in our DFT code (108 atoms): 114 s on 8 vCPUs (AMD EPYC).", "r²SCAN single points at the full cutoff, on the fine mesh with a search for lower electronic states, and on the coarse mesh, in our DFT code (108 atoms): 51 s on one H100.", "single points in PBEsol, RPBE, optB86b-vdW, in our DFT code (108 atoms): 13 s on one H100."]}